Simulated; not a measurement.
{"formula": "YRu3Si7", "space_group": "R-3c", "property": "orbital make-up of the electronic states", "method": {"name": "r²SCAN, with Löwdin's projections of the states", "program": "our DFT code", "known_error": "In our tests on 61 crystals, our DFT code and VASP agreed within 0.05 eV on a centre and 1 point on a share nine times in ten, but another choice of orbitals often changes a share by 10 to 60% of itself, and typically moves a centre by 0.1 eV, or by 0.3 for an early metal's d and 0.7 for a metal's p."}, "notes": ["Our DFT code projects the states on free atoms' orbitals, made orthogonal by Löwdin's method, and our own script averages over energy, so counts and shares are approximate.", "A shell's centre is the mean energy of the middle 80% of its filled states, over all its element's atoms, and its marks are the means around their 10% and 90% points. Its count includes its share of the bonds, so a formally empty shell has one too.", "Energies are from the Fermi level, and states are counted down to −12 eV, or −17 for Y 4d and Si 3p. A shell may have gaps between its marks, so its centre is a mean and needn't be a level. Weight in a distant band can pull a mark far out, and the centre too.", "Densities of states are of both spins, and are converged to about 5%, except beside narrow peaks and in dips. Those at the Fermi level are averaged over about 0.1 eV, so beside a steep edge they take in its tail.", "The rest of the states lies in shells that aren't named, such as most elements' outer s, or in no orbital, as between the atoms. Most metals' empty p shells aren't projected on, so their neighbours' counts and shares take in part of that weight.", "The d shell of Y is wide enough to take in part of the neighbours' states, so its weight in the filled states and at the Fermi level can be too high."], "values": {"filled_shells": {"Y 4d": {"electrons_per_atom": 2.1, "centre_eV": -2.88, "lower_mark_eV": -8.1, "upper_mark_eV": -0.4}, "Ru 4d": {"electrons_per_atom": 7.6, "centre_eV": -2.65, "lower_mark_eV": -5.7, "upper_mark_eV": -0.8}, "Si 3p": {"electrons_per_atom": 2.6, "centre_eV": -4.11, "lower_mark_eV": -9.2, "upper_mark_eV": -0.8}}, "states_at_the_fermi_level_per_eV_per_atom": 0.47, "mean_states_per_eV_per_atom_in_ranges_from_the_fermi_level": {"−1.5 to 0 eV": 0.62, "−0.3 to 0 eV": 0.58, "0 to 0.3 eV": 0.38, "0 to 1.5 eV": 0.18}, "shares_at_the_fermi_level_percent": {"Si 3p": 41, "Ru 4d": 32, "Y 4d": 9, "the rest": 18}, "states_at_the_fermi_level_per_eV_per_atom_of_its_element": {"Y 4d": 0.48, "Ru 4d": 0.55, "Si 3p": 0.3}}, "structure": {"cell": {"a": 7.611, "c": 19.801}, "sites": [["Y", "6b", 0, 0, 0], ["Ru", "18e", 0.3289, 0, 0.25], ["Si", "6a", 0, 0, 0.25], ["Si", "36f", 0.0073, 0.1983, 0.1387]], "relaxed_in": "r²SCAN", "starting_structure": "a calculated one from the Alexandria database"}, "ground_state": {"method": "r²SCAN", "program": "our DFT code", "energy_above_hull_meV_per_atom": 107, "magnetic_order": "none"}, "notes_on_the_results": {"notes": ["Within 1.5 eV of the Fermi level the density of states, per eV and atom and averaged over about 0.1 eV, is highest (0.79) at −1.00 eV. Within 1.5 eV of the Fermi level it is lowest (0.030) at +1.45 eV."]}, "run_times": {"this_property": ["Our DFT code, r²SCAN single point with density of states (22 atoms, 6×6×6 k-mesh, 11×11×11 k-mesh for the density of states): 59 s on 16 vCPUs (Intel Xeon)."]}}